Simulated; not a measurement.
{"material": "amorphous SiO₂/largely crystalline HfO₂ with an oxide layer of 75% Be and 25% Mg", "family": "dipole layers between amorphous silica and largely crystalline hafnia", "design": {"dopant": "Be", "codopant": "Mg", "share": 25}, "added_cations_1e14_per_cm2": {"Be": 5.44, "Mg": 1.81}, "method": "Learned potentials made this structure. NEP89 quenched the two films, and PET-MAD relaxed them, and then, with every mass set to 25 u, melted the middle of the stack at 5000 K, held it at 3200 K for 4.5 ps, cooled it to 1400 K in 9 ps and then to 100 K, and relaxed it. r²SCAN at 500 eV (PAW, Γ point, dipole correction) then relaxed it for up to 12 steps, towards 0.12 eV/Å. Atoms tagged 0 stayed where the potentials put them, and those tagged 2 moved as one body. The undoped stacks' and crystalline oxides' values were calculated beforehand in the DFT code, with the same PAW files. A threshold shift is the vacuum step of a blank, which is the same stack with a layer of HfO₂, less this stack's.", "check_against_measurements": "This method missed its check: for six elements, differences between mean shifts were 0.32 V off, where 0.25 was allowed and predicting no change gives 0.44. That supports a large change's direction, and not its size. The other quantities are unchecked. No measured shift was compared for Be.", "limits": "There is no silicon channel, gate metal or fixed charge, and the layer was put at the interface by hand. The potentials have no explicit long-range electrostatics. PET-MAD's energies favour large dipoles more than r²SCAN's do, so it probably exaggerates differences between layers. The slab's free faces can set its gap. The melt's height is fixed by an assumed volume for each oxide, which the added thickness mostly repeats.", "note": "This is one small glass. Its step scatters from glass to glass by 0.6 to 1.2 V, depending on the layer, so only the mean of many is a prediction. A state's shares are as the DFT code divides it among the atoms, and another division would give other shares.", "zero_of_the_shifts": "The blank only adds HfO₂ to HfO₂, which should shift nothing, yet its vacuum step lies 0.26 ± 0.05 V from that of the stack with no layer, for an unknown cause. So the zero of these shifts is unsure by about that much, and those from the blank were mostly more negative than the measured ones.", "threshold_shift_of_all_cells_V": {"mean": 0.016, "standard_error": 0.08, "cells": 127, "mean_from_the_stack_with_no_layer": 0.277}, "r2SCAN": {"vacuum_step_hafnia_less_silica_eV": -1.337, "slab_gap_eV": 3.979, "highest_filled_state_shares": {"O": 0.94, "Si": 0.0, "Hf": 0.05, "Be": 0.01, "Mg": 0.0}, "lowest_empty_state_shares": {"O": 0.4, "Si": 0.0, "Hf": 0.6, "Be": 0.01, "Mg": 0.0}, "threshold_shift_V": -0.359, "largest_force_left_eV_per_angstrom": 0.065, "dopants": {"Be": {"effective_coordination_number": 3.06, "oxygen_bond_angstrom": 1.548, "share_of_its_oxygens_on_Si": 0.33, "share_of_its_oxygens_on_Hf": 0.67}, "Mg": {"effective_coordination_number": 3.81, "oxygen_bond_angstrom": 1.979, "share_of_its_oxygens_on_Si": 0.14, "share_of_its_oxygens_on_Hf": 0.71}}, "Si_O_Si_bridges": 45, "oxygens_on_one_Si": 6, "O_O_bonds": 0}, "structure_from_the_learned_potentials": {"cell_angstrom": [10.5, 10.5, 28.0], "elements": "O O O O O Si Si O O O O O O O Si O O Si O O O Si Si Si Si O O Si O O O Si O Si O O O O O O O Si O O O Si O Si O O Si Si O O Si O Si O O Si Si O O O Si O Si O O Si O Si O O O O Hf Hf O Hf Hf O O O O O O O O Hf O O Hf Hf O Hf O Hf Hf O O O Hf O Hf Hf O Hf O Hf O O O O Hf O Hf Hf O Hf O Hf O Hf O O O O O O O O O O O O O O O Hf Hf Hf O O O Be Be O O Be O O Be Be Be O Mg O Mg O", "tags": "0001000011000001111000010111010011111001001001101011111011010011100111102112122122111112222121222111112112221121221212221112111222121122212121121111111111111111", "positions_angstrom": [[8.595, 2.858, 5.329], [7.49, 2.323, 7.639], [4.572, 2.184, 7.923], [4.53, 6.246, 12.12], [8.938, 7.068, 8.58], [7.246, 3.088, 6.23], [4.482, 1.883, 6.334], [7.182, 4.684, 6.512], [7.876, 3.002, 11.765], [4.476, 0.096, 9.722], [0.291, 10.341, 7.993], [3.583, 8.041, 5.877], [9.866, 8.601, 6.287], [5.073, 6.066, 6.441], [10.054, 2.414, 5.931], [9.978, 4.763, 11.706], [1.944, 5.459, 12.238], [4.75, 1.672, 9.454], [3.0, 1.195, 12.871], [5.875, 2.416, 5.65], [7.478, 7.368, 6.479], [3.532, 6.531, 6.481], [8.811, 2.454, 8.561], [4.579, 7.87, 11.987], [6.568, 6.095, 7.016], [8.864, 3.76, 9.483], [1.986, 9.39, 10.358], [3.977, 2.221, 12.159], [2.935, 6.519, 8.002], [3.412, 4.962, 10.098], [10.207, 0.818, 5.593], [3.209, 9.513, 6.465], [3.754, 3.787, 12.636], [0.665, 8.951, 11.194], [0.84, 9.777, 12.56], [3.735, 2.332, 10.537], [9.018, 1.154, 9.483], [2.65, 5.409, 5.667], [6.499, 6.269, 8.637], [6.257, 2.008, 9.955], [4.184, 0.282, 6.089], [2.167, 3.931, 6.208], [0.984, 5.657, 9.719], [8.343, 9.506, 8.106], [10.048, 2.59, 7.541], [7.674, 6.811, 9.638], [5.547, 1.886, 12.461], [9.527, 10.202, 9.003], [7.797, 5.67, 10.793], [0.786, 3.398, 5.505], [3.46, 5.101, 11.718], [3.714, 8.055, 14.719], [9.901, 9.392, 10.315], [4.178, 8.167, 10.442], [0.648, 5.816, 11.304], [2.064, 4.099, 7.843], [3.432, 9.366, 9.638], [3.526, 8.457, 13.11], [1.741, 9.798, 5.869], [8.592, 4.262, 10.989], [8.673, 8.107, 7.311], [3.147, 9.31, 8.067], [0.41, 7.39, 11.545], [5.949, 8.581, 12.43], [7.363, 9.081, 11.765], [3.262, 2.797, 5.804], [2.335, 5.307, 8.913], [7.358, 8.218, 10.367], [7.345, 0.216, 11.557], [6.826, 1.748, 11.464], [8.558, 8.744, 12.738], [0.245, 10.005, 6.403], [3.88, 2.805, 22.604], [0.319, 2.756, 19.046], [3.862, 7.908, 17.617], [1.439, 2.804, 22.665], [7.534, 1.29, 17.54], [2.588, 4.554, 22.239], [9.088, 8.053, 20.65], [10.166, 9.401, 17.035], [10.5, 6.303, 21.14], [9.129, 9.809, 22.601], [1.12, 5.424, 16.418], [2.965, 5.753, 18.468], [9.086, 7.757, 17.276], [2.477, 7.02, 15.01], [3.971, 4.428, 16.129], [9.128, 2.808, 22.603], [6.687, 2.806, 22.658], [2.587, 1.053, 22.238], [6.368, 1.056, 20.84], [6.442, 7.61, 16.987], [7.834, 4.555, 22.232], [0.933, 4.663, 18.305], [1.438, 9.802, 22.664], [0.001, 2.805, 21.135], [9.091, 1.062, 20.647], [9.773, 3.455, 15.753], [1.479, 1.082, 18.599], [8.315, 9.993, 17.907], [8.024, 6.298, 18.801], [5.109, 3.475, 18.854], [2.587, 8.052, 22.241], [0.411, 0.868, 16.925], [8.29, 6.104, 16.46], [5.249, 6.306, 21.13], [6.364, 4.556, 20.841], [7.835, 8.055, 22.233], [1.256, 8.116, 17.078], [4.26, 2.787, 17.199], [3.84, 1.056, 20.653], [8.959, 4.963, 14.932], [6.688, 6.306, 22.656], [3.881, 9.808, 22.61], [7.446, 8.228, 18.66], [3.839, 8.06, 20.654], [2.214, 7.832, 18.842], [7.837, 1.056, 22.23], [1.116, 1.055, 20.849], [0.003, 9.803, 21.134], [5.494, 6.109, 19.062], [7.122, 4.565, 18.856], [1.75, 10.165, 14.645], [5.25, 2.805, 21.132], [5.603, 1.21, 17.007], [0.575, 6.424, 19.121], [7.683, 2.673, 18.835], [1.114, 4.556, 20.853], [1.44, 6.303, 22.671], [3.883, 6.306, 22.607], [8.438, 2.006, 15.986], [6.688, 9.806, 22.658], [2.644, 3.276, 18.424], [0.329, 9.84, 19.016], [9.085, 4.562, 20.648], [3.836, 4.56, 20.651], [9.129, 6.305, 22.612], [2.804, 9.875, 18.773], [1.116, 8.05, 20.852], [4.334, 9.925, 17.46], [5.249, 9.806, 21.135], [4.768, 6.163, 17.176], [5.779, 9.587, 18.884], [6.365, 8.057, 20.842], [3.036, 1.184, 17.015], [1.49, 6.899, 16.165], [8.697, 8.367, 14.178], [9.847, 9.099, 14.978], [6.6, 4.959, 16.911], [0.475, 9.584, 14.086], [1.149, 3.093, 15.099], [4.981, 7.036, 15.053], [6.36, 7.634, 15.404], [2.221, 10.435, 13.204], [3.577, 4.409, 19.14], [9.457, 4.486, 17.461], [2.321, 4.734, 14.976], [4.162, 9.389, 15.522], [1.741, 1.309, 15.506], [7.744, 7.386, 14.881]]}, "structure_after_r2SCAN": {"cell_angstrom": [10.5, 10.5, 28.0], "elements": "O O O O O Si Si O O O O O O O Si O O Si O O O Si Si Si Si O O Si O O O Si O Si O O O O O O O Si O O O Si O Si O O Si Si O O Si O Si O O Si Si O O O Si O Si O O Si O Si O O O O Hf Hf O Hf Hf O O O O O O O O Hf O O Hf Hf O Hf O Hf Hf O O O Hf O Hf Hf O Hf O Hf O O O O Hf O Hf Hf O Hf O Hf O Hf O O O O O O O O O O O O O O O Hf Hf Hf O O O Be Be O O Be O O Be Be Be O Mg O Mg O", "tags": "0001000011000001111000010111010011111001001001101011111011010011100111102112122122111112222121222111112112221121221212221112111222121122212121121111111111111111", "positions_angstrom": [[8.595, 2.858, 5.329], [7.49, 2.323, 7.639], [4.572, 2.184, 7.923], [4.478, 6.354, 12.186], [8.938, 7.068, 8.58], [7.246, 3.088, 6.23], [4.482, 1.883, 6.334], [7.182, 4.684, 6.512], [7.87, 3.019, 11.763], [4.452, 0.126, 9.735], [0.291, 10.341, 7.993], [3.583, 8.041, 5.877], [9.866, 8.601, 6.287], [5.073, 6.066, 6.441], [10.054, 2.414, 5.931], [9.981, 4.784, 11.704], [1.943, 5.478, 12.252], [4.761, 1.689, 9.447], [2.923, 1.344, 12.776], [5.875, 2.416, 5.65], [7.478, 7.368, 6.479], [3.532, 6.531, 6.481], [8.811, 2.454, 8.561], [4.507, 7.974, 12.026], [6.568, 6.095, 7.016], [8.865, 3.761, 9.484], [1.948, 9.477, 10.361], [3.981, 2.303, 12.106], [2.935, 6.519, 8.002], [3.422, 5.031, 10.107], [10.207, 0.818, 5.593], [3.209, 9.513, 6.465], [3.861, 3.865, 12.583], [0.65, 8.992, 11.21], [0.756, 9.85, 12.567], [3.756, 2.41, 10.486], [9.024, 1.155, 9.481], [2.65, 5.409, 5.667], [6.499, 6.269, 8.637], [6.272, 2.009, 9.945], [4.184, 0.282, 6.089], [2.167, 3.931, 6.208], [0.983, 5.657, 9.723], [8.343, 9.506, 8.106], [10.048, 2.59, 7.541], [7.666, 6.822, 9.637], [5.526, 1.876, 12.433], [9.527, 10.202, 9.003], [7.805, 5.682, 10.785], [0.786, 3.398, 5.505], [3.474, 5.176, 11.726], [3.527, 8.353, 14.749], [9.877, 9.382, 10.314], [4.107, 8.207, 10.47], [0.654, 5.841, 11.308], [2.064, 4.099, 7.843], [3.396, 9.409, 9.645], [3.451, 8.602, 13.118], [1.741, 9.798, 5.869], [8.595, 4.276, 10.986], [8.673, 8.107, 7.311], [3.147, 9.31, 8.067], [0.447, 7.421, 11.548], [5.888, 8.689, 12.414], [7.33, 9.1, 11.756], [3.262, 2.797, 5.804], [2.335, 5.307, 8.913], [7.326, 8.222, 10.367], [7.366, 0.236, 11.555], [6.825, 1.759, 11.46], [8.514, 8.731, 12.735], [0.245, 10.005, 6.403], [3.602, 3.224, 22.665], [0.054, 3.168, 19.106], [3.576, 8.306, 17.684], [1.161, 3.224, 22.726], [7.311, 1.759, 17.494], [2.31, 4.973, 22.3], [8.81, 8.473, 20.711], [9.909, 9.81, 17.069], [10.222, 6.722, 21.201], [8.851, 10.228, 22.662], [0.859, 5.814, 16.491], [2.691, 6.134, 18.53], [8.816, 8.199, 17.385], [2.246, 7.372, 15.063], [3.721, 4.812, 16.201], [8.85, 3.227, 22.664], [6.409, 3.225, 22.719], [2.309, 1.473, 22.299], [6.09, 1.476, 20.9], [6.151, 8.077, 17.099], [7.556, 4.975, 22.293], [0.686, 5.076, 18.399], [1.161, 10.221, 22.724], [-0.276, 3.225, 21.195], [8.813, 1.481, 20.708], [9.587, 3.973, 15.786], [1.222, 1.495, 18.655], [8.044, 10.453, 17.894], [7.737, 6.742, 18.883], [4.83, 3.912, 18.905], [2.31, 8.472, 22.301], [0.16, 1.269, 16.983], [8.042, 6.538, 16.558], [4.972, 6.725, 21.191], [6.086, 4.976, 20.902], [7.557, 8.474, 22.293], [0.996, 8.511, 17.114], [4.005, 3.173, 17.256], [3.562, 1.476, 20.714], [8.79, 5.497, 14.987], [6.41, 6.726, 22.717], [3.603, 10.228, 22.671], [7.185, 8.688, 18.737], [3.561, 8.479, 20.714], [1.929, 8.273, 18.902], [7.559, 1.476, 22.291], [0.838, 1.474, 20.91], [-0.275, 10.223, 21.195], [5.219, 6.52, 19.143], [6.863, 4.994, 18.93], [1.451, 10.637, 14.618], [4.972, 3.225, 21.192], [5.366, 1.621, 17.028], [0.308, 6.843, 19.186], [7.398, 3.092, 18.837], [0.836, 4.976, 20.914], [1.163, 6.722, 22.732], [3.606, 6.725, 22.668], [8.247, 2.528, 15.98], [6.411, 10.226, 22.719], [2.386, 3.646, 18.493], [0.078, 10.222, 19.063], [8.807, 4.981, 20.709], [3.559, 4.979, 20.711], [8.851, 6.724, 22.673], [2.554, 10.289, 18.814], [0.838, 8.469, 20.912], [4.082, 10.308, 17.487], [4.972, 10.226, 21.196], [4.5, 6.563, 17.265], [5.488, 10.017, 18.958], [6.088, 8.476, 20.902], [2.786, 1.567, 17.055], [1.24, 7.29, 16.213], [8.527, 8.613, 14.226], [9.656, 9.394, 15.002], [6.352, 5.411, 16.987], [0.275, 9.863, 14.086], [0.942, 3.521, 15.123], [4.771, 7.355, 15.169], [6.101, 8.053, 15.536], [1.988, 10.755, 13.195], [3.326, 4.791, 19.197], [9.205, 4.932, 17.532], [2.096, 5.153, 15.068], [3.906, 9.722, 15.531], [1.466, 1.723, 15.565], [7.476, 7.838, 15.008]]}, "run_times": ["melt and quench of 2 cells with the learned potential PET-MAD, 64 runs (160 atoms): 1,995 to 9,053 s each on 4 vCPUs (AMD EPYC, Intel Xeon).", "r²SCAN relaxation, 128 runs (160 atoms): 138 to 1,126 s each on 16 vCPUs (AMD EPYC, Intel Xeon).", "HSE06 single point, 4 runs (160 atoms): 583 to 738 s each on 16 vCPUs (Intel Xeon)."]}